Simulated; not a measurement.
{"formula": "Cu3Ag", "space_group": "C2/m", "property": "orbital make-up of the electronic states", "method": {"name": "r²SCAN, with Löwdin's projections of the states", "program": "our DFT code", "known_error": "In our tests on 61 crystals, our DFT code and VASP agreed within 0.05 eV on a centre and 1 point on a share nine times in ten, but another choice of orbitals often changes a share by 10 to 60% of itself, and typically moves a centre by 0.1 eV, or by 0.3 for an early metal's d and 0.7 for a metal's p."}, "notes": ["Our DFT code projects the states on free atoms' orbitals, made orthogonal by Löwdin's method, and our own script averages over energy, so counts and shares are approximate.", "A shell's centre is the mean energy of the middle 80% of its filled states, over all its element's atoms, and its marks are the means around their 10% and 90% points. Its count includes its share of the bonds, so a formally empty shell has one too.", "Energies are from the Fermi level, and states are counted down to −12 eV. A shell may have gaps between its marks, so its centre is a mean and needn't be a level. Weight in a distant band can pull a mark far out, and the centre too.", "Densities of states are of both spins, and are converged to about 5%, except beside narrow peaks and in dips. Those at the Fermi level are averaged over about 0.1 eV, so beside a steep edge they take in its tail."], "caution": "Some of these results are doubtful; see the notes after them.", "structure": {"cell": {"a": 9.378, "b": 2.723, "c": 8.761, "beta": 112.24}, "sites": [["Cu", "4i", 0.1068, 0, 0.1444], ["Cu", "4i", 0.1625, 0, 0.6979], ["Cu", "4i", 0.366, 0, 0.0799], ["Ag", "4i", 0.3963, 0, 0.5891]], "relaxed_in": "r²SCAN", "starting_structure": "a calculated one from the Open Quantum Materials Database"}, "values": {"filled_shells": {"Cu 3d": {"electrons_per_atom": 9.8, "centre_eV": -2.86, "lower_mark_eV": -4.4, "upper_mark_eV": -1.8}, "Ag 4d": {"electrons_per_atom": 9.8, "centre_eV": -5.11, "lower_mark_eV": -6.4, "upper_mark_eV": -3.2}}, "states_at_the_fermi_level_per_eV_per_atom": 0.27, "mean_states_per_eV_per_atom_in_ranges_from_the_fermi_level": {"−1.5 to 0 eV": 0.32, "−0.3 to 0 eV": 0.29, "0 to 0.3 eV": 0.29, "0 to 1.5 eV": 0.27}, "shares_at_the_fermi_level_percent": {"Cu 3d": 24, "Ag 4d": 4, "the rest": 72}, "states_at_the_fermi_level_per_eV_per_atom_of_its_element": {"Cu 3d": 0.089, "Ag 4d": 0.044}}, "ground_state": {"method": "r²SCAN", "program": "our DFT code", "energy_above_hull_meV_per_atom": 75, "magnetic_order": "none"}, "notes_on_the_results": {"notes": ["Within 1.5 eV of the Fermi level the density of states, per eV and atom and averaged over about 0.1 eV, is highest (0.49) at the lower end of that range. Within 1.5 eV of the Fermi level it is lowest (0.24) at the upper end of that range.", "The rest of the states lies in shells that aren't named, such as most elements' outer s, or in no orbital, as between the atoms. At the Fermi level it is so large that the named shells are a poor description. Most metals' empty p shells aren't projected on, so their neighbours' counts and shares take in part of that weight.", "The remaining notes are on the crystal's structure and ground state.", "Another structure of this formula, one from OQMD in space group P4/nmm, lies 18 meV per atom below the crystal."]}, "run_times": {"this_property": ["Our DFT code, r²SCAN single point with density of states (8 atoms, 14×14×14 k-mesh, 25×25×25 k-mesh for the density of states): 11 min on 16 vCPUs (AMD EPYC)."]}}